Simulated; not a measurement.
{"formula": "ZrRuTe", "space_group": "F-43m", "property": "dielectric response", "method": {"name": "r²SCAN perturbation theory, at 0 K", "program": "dft"}, "notes": ["In our tests on crystals that have gaps under 1.5 eV and no Pb or Bi, the electronic permittivity was up to 40% off.", "The indices and the reflectance, at normal incidence, hold well below the gap and above the vibrations, and the polarisability is by Clausius and Mossotti's relation.", "The listed frequencies are harmonic, at Γ and transverse, with each degenerate set given once. Stability away from Γ wasn't calculated.", "The static permittivity is for a cell that keeps its shape, so it leaves out any part from a piezoelectric strain.", "The values leave out spin–orbit coupling.", "The remaining notes are on the crystal's structure and ground state.", "The gap in r²SCAN is typically 20 to 30% too narrow, by our tests."], "caution": "Some of these results are doubtful; see the notes after them.", "structure": {"cell": {"a": 6.292}, "sites": [["Zr", "4a", 0, 0, 0], ["Ru", "4c", 0.25, 0.25, 0.25], ["Te", "4b", 0.5, 0.5, 0.5]], "relaxed_in": "r²SCAN", "starting_structure": "a calculated one from the Open Quantum Materials Database"}, "values": {"static_permittivity": 25.9, "electronic_permittivity": 15.7, "ionic_permittivity": 10.2, "refractive_index": 3.96, "principal_refractive_indices": [3.963, 3.963, 3.963], "birefringence": 0.0, "reflectance_below_the_gap": 0.356, "electronic_polarisability_Å3_per_formula_unit": 12.3, "static_permittivity_tensor": [[25.9, 0, 0], [0, 25.9, 0], [0, 0, 25.9]], "electronic_permittivity_tensor": [[15.7, 0, 0], [0, 15.7, 0], [0, 0, 15.7]], "born_charges_e": [{"site": "Zr", "mean": 3.61}, {"site": "Ru", "mean": -6.07}, {"site": "Te", "mean": 2.46}], "infrared_active_frequencies_cm-1": [181, 210], "permittivity_that_each_adds": [1.26, 8.98], "other_optical_frequencies_cm-1": [], "highest_polar_longitudinal_frequency_cm-1": 267}, "ground_state": {"method": "r²SCAN", "program": "dft", "energy_above_hull_meV_per_atom": 0, "magnetic_order": "none"}, "notes_on_the_results": {"notes": ["The k-mesh may be coarse for the vibrations. It wasn't refined further, since a small error in their forces would change the static permittivity by under 4%.", "The least direct gap is only 1.46 eV in r²SCAN, whose gaps are usually too narrow, so the electronic permittivity and the figures that grow with it may be too large. In our tests r²SCAN's ε∞ was 7% above measurement in GaAs, but 29% in Cu₂O, whose band edge has d states.", "Of the 10.2 that the ions add to the mean permittivity, 8.98 comes from the vibration at 210 cm⁻¹ (kinetic energy 52% Ru and 48% Zr) and 1.26 from that at 181 cm⁻¹ (60% Te, 24% Zr and 16% Ru). The polar vibrations' mean frequency, weighted by what each adds and taken over inverse squares, is 206 cm⁻¹.", "The lowest optical vibration's kinetic energy is 60% Te, 24% Zr and 16% Ru, and the highest one's 52% Ru and 48% Zr."], "on_the_method": {"known_error": "In our tests against measurements, in r²SCAN, electronic permittivities over 5, in transition metals' compounds, were typically 16% too high (12 crystals), and static ones from 20 to 40 were 16% off (20, mostly measured at room temperature)."}}, "run_times": {"this_property": ["r²SCAN DFPT Γ-point phonons, permittivity and Born charges with their ground state (3 atoms, 7×7×7 k-mesh, further k-points of its own for the field's response): 22 s on 4 vCPUs (Intel Xeon)."]}}